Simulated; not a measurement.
{"what": "The passage of one Ag atom through monolayer 1H-MoS₂ with one Mo vacancy.", "series": ["Metals through monolayer 1H-MoS₂ with one Mo vacancy (the metal changes)", "Ag through openings in monolayer 1H-MoS₂ (the opening changes)", "Ag through sheets with one metal vacancy (the sheet changes)"], "method": "Plane-wave PAW DFT in our DFT code, with a smooth cutoff about 450 eV, Gaussian smearing of 0.01 eV, a dipole correction and a search for lower electronic states at each minimum and top. Structures, and every value that names no other method, are from r²SCAN+rVV10 on Γ alone, at its own lattice constant. The values of HSE06+rVV10, rev-vdW-DF2, RPBE are single points at those structures, and not their own minima or saddles. HSE06's rVV10 has our DFT code's own fitted damping. RPBE has no dispersion. Each value under energies includes the change that r²SCAN+rVV10 gave on a Γ-centred 3×3 k-mesh. The periodic cell is neutral, with one guest, and the sheet free-standing, with no substrate, metal film or field. Energies are static, with no zero-point or thermal terms, and with collinear spin and no spin–orbit coupling.", "search": "The learned potential PET-MAD-S 1.6 proposed the structures: it dropped the atom on up to ten spots of each face (or of one, where they're alike) and put it at 16 random places in the sheet, all within 2.4 Å of the defect's middle. The minima and tops given here were then relaxed in r²SCAN+rVV10, with every atom free and the cell fixed, the tops by a climbing elastic band. The atom was also dropped into the widest channel in r²SCAN+rVV10 itself. The path is the lowest over all those hops, which may be joined through copies by symmetry. Hops that looked far lower than the highest weren't climbed. No path was tried on which the atom stays behind in place of one of the sheet's, so a lower route may exist. The landings and the path were chosen on the coarser k-mesh. In choosing the deepest minimum, one more within 0.15 eV of the lowest was also compared on the finer one.", "lab_check": "The barriers are unchecked, as we found no measured one for a metal's passage through a known opening. Against related measurements, mostly on supported sheets or bulk crystals, r²SCAN+rVV10 missed two of our marks. Taking a top under the free atom's energy plus 0.3 eV as passable, it gave 4 of 5 reported outcomes (3 of them inferred with DFT's help), but not the only one that was blocked, Au at bilayer silica. For K on graphene it gave a binding 46% (0.46 eV) stronger, and a height just over 7% lower, than those on graphite, against marks of 25% and 7%. It met our marks on 6 bond lengths in graphene's holes (1.2% off on average; 4 are EXAFS fits of N-doped carbon powders) and on adatoms' sites and magnetism (5 of 6 right, but not Co's site).", "known_errors": "The search can miss a lower path or minimum. A second one, with other random starts and twice the effort, moved 5 of 58 random cases' barriers by over 0.1 eV: one down by 0.4 eV (53%), and four up by 8 to 14%. Another learned potential led DFT to a barrier over 0.1 eV lower in 2 of 27 (by 4 to 5%), and to such a deeper minimum in 1 of 28 (by 7% of its binding). Cells about twice as large moved 10 barriers by 0.05 eV on average (1.5% of their mean, but 45% of the smallest), and their binding energies by up to 7%, though the cases that depend most on the k-mesh weren't among them. In 4 cases VASP, on the same structures, differed by up to 0.02 eV in the barrier (at most 8%) and up to 0.13 eV in the binding energy (29% of that one).", "definitions": "A minimum counts if the guest has pulled none of the sheet's atoms from its place and lies within 3.2 Å of the defect's axis, or else only where no other was found. A landing is the lowest such one that an atom dropped from that side relaxed into, which can lie within the sheet, or at which the proposed paths stopped at over 2.1 Å from the middle on that side, if the way from there has the same top. A barrier is the path's top over that landing, so it leaves out the energy to get away again afterwards. The binding energy is the free atom's and the empty sheet's, less that of the deepest minimum that counts, which needn't lie on the path. A height is over the sheet's middle plane, as that lies about the atom. The solid metal is fcc Ag.", "empty_sheet": {"cell": "Mo26S54", "unstrained_lattice_constant_A": 3.172, "faces_are_alike": true, "widest_straight_channel_radius_to_the_nuclei_A": 1.92, "cell_moment_muB": {"r²SCAN+rVV10": 0.0, "HSE06+rVV10": 0.0, "rev-vdW-DF2": 0.0, "RPBE": 0.0}, "highest_filled_and_lowest_empty_level_from_the_upper_vacuum_eV": {"r²SCAN+rVV10": [-5.96, -5.46], "HSE06+rVV10": [-6.27, -5.38]}, "about": "This is the lowest form that was found from starts near the plain cut. One whose atoms have hopped to other sites could be lower.", "largest_move_as_the_opening_relaxed_A": 0.09}, "free_atom_moment_muB": {"r²SCAN+rVV10": 1.0, "HSE06+rVV10": 1.0, "rev-vdW-DF2": 1.0, "RPBE": 1.0}, "outcome": "In r²SCAN+rVV10 the opening holds the atom 2.9 eV more tightly than the perfect sheet does, so getting away costs more than passing.", "energies": {"barrier_from_above_eV": {"r²SCAN+rVV10": 0.03, "HSE06+rVV10": 0.02, "rev-vdW-DF2": 0.03, "RPBE": 0.03}, "binding_energy_eV": {"r²SCAN+rVV10": 3.72, "HSE06+rVV10": 3.89, "rev-vdW-DF2": 3.15, "RPBE": 2.17}, "top_over_the_free_atom_eV": {"r²SCAN+rVV10": -3.69, "HSE06+rVV10": -3.87, "rev-vdW-DF2": -3.12, "RPBE": -2.14}, "deepest_minimum_over_the_solid_metal_eV": {"r²SCAN+rVV10": -0.56}, "top_over_the_solid_metal_eV": {"r²SCAN+rVV10": -0.53}, "deepest_minimum_over_an_adatom_on_the_perfect_sheet_eV": {"r²SCAN+rVV10": -2.86, "HSE06+rVV10": -3.17, "rev-vdW-DF2": -2.44, "RPBE": -2.01}, "top_over_an_adatom_on_the_perfect_sheet_eV": {"r²SCAN+rVV10": -2.82, "HSE06+rVV10": -3.15, "rev-vdW-DF2": -2.41, "RPBE": -1.98}}, "agreement": {"barrier_from_above": "The 4 functionals span 0.01 eV, and agree on the sign.", "binding_energy": "The 4 functionals span 1.72 eV (46% of r²SCAN+rVV10's value), and agree on the sign.", "top_over_the_free_atom": "The 4 functionals span 1.73 eV (47% of r²SCAN+rVV10's value), and agree on the sign."}, "landing_from_above": {"height_A": 0.32, "nearest_neighbours_A": {"S": [2.46, 2.48, 2.48, 2.69], "Mo": [3.08, 3.08]}, "guest_hirshfeld_moment_muB": 0.07, "guest_bader_charge_e": 0.44, "largest_move_of_a_sheet_atom_A": 0.34, "cell_moment_muB": {"r²SCAN+rVV10": 1.0, "HSE06+rVV10": 1.0, "rev-vdW-DF2": 1.0, "RPBE": 1.0}, "highest_filled_and_lowest_empty_level_from_the_upper_vacuum_eV": {"r²SCAN+rVV10": [-5.63, -5.21], "HSE06+rVV10": [-5.94, -5.07]}}, "top_of_the_path": {"height_A": -0.0, "nearest_neighbours_A": {"S": [2.56, 2.57, 2.65, 2.65, 2.65, 2.65], "Mo": [3.07, 3.07, 3.2, 3.2]}, "guest_hirshfeld_moment_muB": 0.05, "guest_bader_charge_e": 0.43, "largest_move_of_a_sheet_atom_A": 0.24, "cell_moment_muB": {"r²SCAN+rVV10": 1.0, "HSE06+rVV10": 1.0, "rev-vdW-DF2": 1.0, "RPBE": 1.0}, "highest_filled_and_lowest_empty_level_from_the_upper_vacuum_eV": {"r²SCAN+rVV10": [-5.63, -5.25], "HSE06+rVV10": [-5.98, -5.13]}, "energy_of_bending_the_sheet_alone_eV": 0.37}, "path": {"about": "From above to below, in r²SCAN+rVV10, without the finer mesh. Energies count from the landing from above, and the images' include the smearing's entropy.", "steps": [{"minimum_eV": 0.0, "height_A": 0.32, "nearest_neighbours_A": {"S": [2.46, 2.48, 2.48, 2.69], "Mo": [3.08, 3.08]}}, {"hop": "climbed", "top_eV": 0.03, "images_height_A": [0.32, 0.18, -0.0, -0.18, -0.32], "images_eV": [0.0, 0.01, 0.03, 0.01, 0.0], "images_cell_moment_muB": [1.0, 1.0, 1.0, 1.0, 1.0]}, {"minimum_eV": 0.0, "height_A": -0.32, "nearest_neighbours_A": {"S": [2.46, 2.48, 2.48, 2.69], "Mo": [3.08, 3.08]}}], "crosses_this_far_from_the_axis_A": 0.2}, "structures": {"about": "Cartesian positions in Å, from r²SCAN+rVV10, of the guest and of 24 of the sheet's atoms about its way.", "cell": [[14.276, 8.242, 0.0], [-14.276, 8.242, 0.0], [0.0, 0.0, 17.0]], "empty": ["Mo 3.17 -0.05 0.00", "S 4.79 -0.93 1.55", "S 4.79 -0.93 -1.55", "S -3.13 1.81 1.54", "S -3.13 1.81 -1.54", "S 1.66 -0.96 1.57", "S 1.66 -0.96 -1.57", "Mo -1.54 2.77 0.00", "S 0.00 1.92 1.57", "S 0.00 1.92 -1.57", "Mo 1.54 2.77 0.00", "S 3.13 1.81 1.55", "S 3.13 1.81 -1.55", "S 1.59 4.61 1.55", "Mo -1.63 -2.72 0.00", "S 0.00 -3.61 1.55", "S 0.00 -3.61 -1.55", "Mo 1.63 -2.72 0.00", "S 3.20 -3.68 1.55", "S 3.20 -3.68 -1.55", "S -3.20 -3.68 1.55", "Mo -3.17 -0.05 0.00", "S -1.66 -0.96 1.57", "S -1.66 -0.96 -1.57"], "landing_from_above": ["Ag 0.16 -0.10 0.35", "Mo 3.23 -0.08 0.04", "S 4.86 -0.95 1.57", "S 4.82 -0.94 -1.53", "S -3.18 1.83 1.52", "S -3.17 1.83 -1.57", "S 1.91 -1.10 1.75", "S 1.79 -1.03 -1.57", "Mo -1.61 2.81 -0.02", "S -0.03 2.03 1.62", "S -0.01 1.99 -1.59", "Mo 1.53 2.80 0.00", "S 3.13 1.82 1.56", "S 3.12 1.79 -1.52", "S 1.59 4.64 1.55", "Mo -1.66 -2.73 0.00", "S -0.01 -3.62 1.56", "S 0.01 -3.60 -1.51", "Mo 1.68 -2.76 0.04", "S 3.25 -3.74 1.57", "S 3.22 -3.70 -1.53", "S -3.22 -3.69 1.55", "Mo -3.24 -0.02 -0.02", "S -1.77 -0.99 1.63", "S -1.73 -0.98 -1.59"], "top_of_the_path": ["Ag 0.16 -0.09 0.00", "Mo 3.23 -0.08 0.00", "S 4.84 -0.94 1.55", "S 4.84 -0.94 -1.55", "S -3.17 1.83 1.55", "S -3.17 1.83 -1.55", "S 1.85 -1.07 1.67", "S 1.85 -1.07 -1.67", "Mo -1.61 2.81 0.00", "S -0.02 2.01 1.61", "S -0.02 2.01 -1.61", "Mo 1.53 2.80 0.00", "S 3.13 1.80 1.53", "S 3.13 1.80 -1.54", "S 1.59 4.63 1.55", "Mo -1.66 -2.72 0.00", "S 0.00 -3.61 1.54", "S 0.00 -3.61 -1.54", "Mo 1.68 -2.76 0.00", "S 3.23 -3.72 1.55", "S 3.23 -3.72 -1.55", "S -3.21 -3.69 1.55", "Mo -3.24 -0.02 0.00", "S -1.75 -0.99 1.61", "S -1.75 -0.99 -1.61"]}, "run_times": ["relaxation with r²SCAN+rVV10 in our DFT code (3 atoms): 6 s on 8 vCPUs (AMD EPYC).", "starting structures, relaxed by the learned potential PET-MAD-S 1.6 (80 atoms): 63 s on 4 vCPUs (AMD EPYC).", "r²SCAN+rVV10 relaxations in our DFT code, with searches for lower electronic states, 26 runs (80 to 81 atoms): 97 to 829 s each on 16 vCPUs (AMD EPYC).", "a search for resting places and paths, by the learned potential PET-MAD-S 1.6 (81 atoms): 136 s on 8 vCPUs (Intel Xeon).", "r²SCAN+rVV10 climbing elastic band in our DFT code, with a search for lower electronic states at its top (81 atoms): 351 s on 16 vCPUs (AMD EPYC).", "single points in our DFT code, with searches for lower electronic states, by r²SCAN+rVV10, rev-vdW-DF2, RPBE, 5 runs (1 to 81 atoms): 30 to 1,957 s each on 16 vCPUs (AMD EPYC, Intel Xeon 6975P-C).", "HSE06+rVV10 single point in our DFT code, started from r²SCAN+rVV10's, with searches for lower electronic states, 3 runs (80 to 81 atoms): 42 to 54 s each on one H200.", "single points in our DFT code, with searches for lower electronic states, by r²SCAN+rVV10 (80 atoms): 94 s on 16 vCPUs (AMD EPYC).", "HSE06+rVV10 single point in our DFT code, started from r²SCAN+rVV10's, with searches for lower electronic states (1 atoms): 14 s on one H100.", "r²SCAN+rVV10 relaxation of the solid metal in our DFT code (1 atoms): 7 s on 8 vCPUs (AMD EPYC)."]}